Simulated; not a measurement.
{"formula": "Cs2SiS3", "space_group": "C2/m", "property": "spin–orbit splittings at the band edges", "method": {"name": "r²SCAN with spin–orbit coupling", "program": "dft", "known_error": "In our tests on 11 semiconductors with no atom heavier than tellurium, r²SCAN's split-off energies were typically 5% under the measured ones (in Carrier and Wei, arXiv:cond-mat/0403409), while its gaps are usually too narrow, and its spin splittings have had only one test against measurement (Sakano et al., arXiv:1205.3005)."}, "notes": ["The bands, and so the gap, were made self-consistent with spin–orbit coupling, with no atom moved.", "The crystal has an inversion, which with time reversal keeps every level twofold, so no band's spins are split.", "Coordinates of k are in the reciprocal axes of the conventional cell.", "The remaining notes are on the crystal's structure and ground state.", "The gap in r²SCAN+rVV10 is typically 20 to 30% too narrow, by our tests."], "values": {"r²SCAN_gap_without_the_coupling_eV": 3.43, "r²SCAN_gap_with_the_coupling_eV": 3.43, "valence_top_at": "Γ", "conduction_bottom_at": "zone-boundary point k = (1, 0, −0.5)", "valence_spin_splitting_meV": 0, "valence_spin_splitting_coefficient_α_eV_Å": 0, "conduction_spin_splitting_meV": 0, "conduction_spin_splitting_coefficient_α_eV_Å": 0}, "structure": {"cell": {"a": 13.57, "b": 7.123, "c": 9.83, "beta": 124.89}, "sites": [["Cs", "4i", 0.0782, 0, 0.3569], ["Cs", "4i", 0.2979, 0, 0.1865], ["Si", "4i", 0.3881, 0, 0.8252], ["S", "4g", 0, 0.2734, 0], ["S", "4i", 0.2186, 0, 0.7796], ["S", "4i", 0.392, 0, 0.6174]], "relaxed_in": "r²SCAN+rVV10", "starting_structure": "a calculated one from the Materials Project"}, "ground_state": {"method": "r²SCAN+rVV10", "program": "dft", "energy_above_hull_meV_per_atom": 0, "magnetic_order": "none"}, "notes_on_the_results": {"notes": ["Without the coupling, neither edge is a threefold level that lies clear of the other bands, so no split-off energy is given."]}, "run_times": {"this_property": ["r²SCAN single point, 2 runs (12 atoms): 10 s (30 k-points) and 18 s (108 k-points) on 4 vCPUs (AMD EPYC).", "r²SCAN single point with band energies, 2 runs (12 atoms, 30 k-points): 7 s (bands at 48 k-points) and 9 s (bands at 73 k-points) on 16 vCPUs (AMD EPYC).", "r²SCAN+SOC single point with band energies (12 atoms, 30 k-points, with a search for the band edges over many further k-points): 11 s on 16 vCPUs (AMD EPYC).", "Together these used 9.1 vCPU-minutes."]}}